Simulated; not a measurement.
{"material": "amorphous SiO₂/largely crystalline HfO₂ with an oxide layer of 75% Eu and 25% Ga", "family": "dipole layers between amorphous silica and largely crystalline hafnia", "design": {"dopant": "Ga", "codopant": "Eu", "share": 75}, "added_cations_1e14_per_cm2": {"Eu": 5.44, "Ga": 1.81}, "method": "Learned potentials made this structure. NEP89 quenched the two films, and PET-MAD relaxed them, and then, with every mass set to 25 u, melted the middle of the stack at 5000 K, held it at 3200 K for 4.5 ps, cooled it to 1400 K in 9 ps and then to 100 K, and relaxed it. r²SCAN in VASP at 420 eV (PAW, Γ point, dipole correction) then relaxed it for up to 12 steps, towards 0.12 eV/Å. Atoms tagged 0 stayed where the potentials put them, and those tagged 2 moved as one body. A threshold shift is the vacuum step of a blank, which is the same stack with a layer of HfO₂, less this stack's. The learned potential is poor for open 4f shells, so it melted Y in place of Eu, and only the DFT relaxation tells the two apart. There Eu is trivalent, with its 4f electrons held in the core, so their levels are left out of the gap. Our DFT code has no PAW file of Eu, Gd or Yb with 4f in the core, so VASP calculated these cells. The undoped ones are our DFT code's.", "check_against_measurements": "This method missed its check: for six elements, differences between mean shifts were 0.32 V off, where 0.25 was allowed and predicting no change gives 0.44. That supports a large change's direction, and not its size. The other quantities are unchecked. No measured shift was compared for Eu. No measured shift was compared for Ga.", "limits": "There is no silicon channel, gate metal or fixed charge, and the layer was put at the interface by hand. The potentials have no explicit long-range electrostatics. PET-MAD's energies favour large dipoles more than r²SCAN's do, so it probably exaggerates differences between layers. The slab's free faces can set its gap. The melt's height is fixed by an assumed volume for each oxide, which the added thickness mostly repeats.", "note": "This is one small glass. Its step scatters from glass to glass by 0.6 to 1.2 V, depending on the layer, so only the mean of many is a prediction. A state's shares are of its weight inside VASP's PAW spheres, and another division would give other shares.", "zero_of_the_shifts": "The blank only adds HfO₂ to HfO₂, which should shift nothing, yet its vacuum step lies 0.26 ± 0.05 V from that of the stack with no layer, for an unknown cause. So the zero of these shifts is unsure by about that much, and those from the blank were mostly more negative than the measured ones.", "threshold_shift_of_all_cells_V": {"mean": -0.338, "standard_error": 0.074, "cells": 128, "mean_from_the_stack_with_no_layer": -0.073}, "r2SCAN": {"vacuum_step_hafnia_less_silica_eV": -2.952, "slab_gap_eV": 2.798, "highest_filled_state_shares": {"Si": 0.0, "O": 0.77, "Hf": 0.0, "Ga": 0.0, "Eu": 0.22}, "lowest_empty_state_shares": {"Si": 0.0, "O": 0.14, "Hf": 0.86, "Ga": 0.0, "Eu": 0.0}, "threshold_shift_V": 1.099, "largest_force_left_eV_per_angstrom": 0.304, "dopants": {"Eu": {"effective_coordination_number": 5.82, "oxygen_bond_angstrom": 2.335, "share_of_its_oxygens_on_Si": 0.34, "share_of_its_oxygens_on_Hf": 0.66}, "Ga": {"effective_coordination_number": 3.88, "oxygen_bond_angstrom": 1.849, "share_of_its_oxygens_on_Si": 0.38, "share_of_its_oxygens_on_Hf": 0.75}}, "Si_O_Si_bridges": 40, "oxygens_on_one_Si": 16, "O_O_bonds": 0}, "structure_from_the_learned_potentials": {"cell_angstrom": [10.5, 10.5, 29.0], "elements": "Si Si Si O O O O O Si O O O O O O O O O Si O Si O O O Si O O O O O Si O Si O O Si Si O Si Si Si O O O Si O O O Si O O Si O Si Si O O O O O O O O Si O O O Si Si O Si Si Hf O O Hf Hf O Hf O O O O O O Hf O Hf O Hf Hf O O Hf Hf O O O O Hf O O Hf O O O O Hf Hf Hf O Hf O O O O O Hf O O O O O Hf O Hf Hf O Hf O O O Hf O Hf O O O O O Hf O O O O O O Ga Ga O Eu Eu Eu O O Eu O Eu O O O O Eu O", "tags": "10100011001001011011010010101011010110001111011001101101000110010101100012212221222112122222121212221112112111221111212111212122111122222121112111111111111111111111", "positions_angstrom": [[5.238, 9.356, 10.709], [5.356, 6.507, 5.789], [5.457, 1.746, 9.144], [4.18, 5.397, 5.628], [1.628, 4.806, 5.556], [1.114, 8.47, 7.723], [5.066, 2.911, 10.155], [7.983, 5.715, 17.799], [8.049, 5.33, 6.001], [6.78, 2.412, 8.454], [6.28, 9.373, 11.904], [6.089, 2.103, 5.937], [2.906, 4.525, 7.852], [1.896, 1.696, 13.37], [0.042, 10.028, 5.924], [9.121, 1.41, 10.108], [5.73, 4.909, 12.117], [6.75, 5.894, 5.196], [2.98, 5.584, 9.057], [8.146, 8.281, 16.782], [1.043, 8.726, 6.131], [5.566, 8.177, 9.623], [2.514, 9.02, 5.572], [9.442, 9.755, 8.257], [0.087, 1.717, 9.554], [4.476, 9.098, 7.475], [3.617, 9.06, 11.005], [7.927, 3.803, 6.509], [1.688, 9.729, 12.573], [8.487, 1.21, 6.706], [0.324, 4.669, 10.219], [1.106, 1.041, 10.731], [0.017, 8.71, 8.881], [0.258, 4.948, 11.808], [3.513, 2.834, 5.915], [1.064, 0.709, 12.304], [8.832, 7.91, 15.341], [0.571, 7.324, 5.47], [4.574, 1.642, 6.288], [4.758, 7.742, 8.309], [9.429, 0.279, 14.446], [10.026, 0.64, 12.917], [5.635, 0.352, 9.997], [6.363, 2.054, 12.484], [0.358, 5.767, 5.909], [0.666, 3.22, 9.68], [0.964, 8.848, 10.225], [5.62, 6.753, 7.372], [9.351, 6.058, 8.435], [1.545, 5.643, 9.781], [9.324, 4.986, 9.629], [4.083, 9.208, 5.894], [4.24, 5.334, 10.019], [1.103, 5.896, 12.811], [9.804, 0.37, 7.128], [9.58, 7.448, 9.203], [4.896, 7.964, 5.17], [0.142, 5.61, 7.53], [4.504, 1.344, 7.893], [3.3, 3.742, 11.745], [1.832, 4.767, 13.847], [0.369, 1.413, 7.833], [4.37, 0.25, 5.47], [4.693, 4.188, 11.079], [9.456, 5.36, 5.174], [1.945, 7.126, 12.097], [3.315, 7.041, 8.475], [2.082, 8.638, 11.416], [4.329, 10.176, 16.663], [8.207, 6.273, 7.321], [3.06, 4.377, 6.229], [7.349, 2.369, 6.918], [6.59, 5.701, 13.756], [9.828, 5.184, 23.774], [6.331, 7.991, 23.829], [7.95, 10.195, 19.696], [1.081, 9.142, 23.398], [9.83, 10.434, 23.775], [8.078, 3.891, 23.403], [6.766, 3.123, 16.621], [1.08, 7.672, 22.008], [1.078, 5.148, 21.816], [2.828, 5.184, 23.77], [9.582, 9.176, 14.676], [9.89, 3.996, 16.323], [2.83, 1.308, 22.3], [9.858, 0.616, 19.983], [8.081, 9.141, 23.403], [6.326, 2.741, 23.83], [6.328, 1.305, 22.305], [1.079, 3.892, 23.398], [8.077, 2.42, 22.016], [4.504, 3.497, 18.052], [2.83, 6.558, 22.3], [7.912, 4.925, 19.738], [4.588, 10.397, 21.817], [6.154, 9.069, 19.628], [2.83, 7.994, 23.825], [4.585, 5.148, 21.818], [4.58, 3.892, 23.4], [2.912, 3.864, 19.993], [4.577, 6.124, 17.965], [1.22, 10.216, 19.595], [8.08, 7.671, 22.014], [6.35, 6.285, 20.098], [0.655, 8.654, 18.46], [8.078, 5.145, 21.82], [4.101, 4.606, 16.263], [9.722, 7.302, 18.149], [2.654, 2.488, 18.542], [4.582, 7.672, 22.012], [9.827, 1.306, 22.302], [3.001, 9.07, 19.488], [9.783, 5.991, 20.019], [0.951, 6.036, 17.955], [6.197, 3.78, 19.903], [8.079, 10.396, 21.82], [6.45, 2.346, 18.458], [6.329, 5.182, 23.777], [0.77, 3.308, 18.898], [2.646, 5.955, 16.106], [2.369, 3.068, 16.571], [1.078, 10.397, 21.816], [0.744, 5.407, 15.662], [9.832, 7.993, 23.826], [4.582, 10.202, 19.768], [4.583, 9.142, 23.4], [1.077, 2.421, 22.009], [1.207, 5.072, 19.718], [1.344, 0.933, 17.988], [6.289, 1.078, 20.18], [7.906, 0.695, 14.274], [6.331, 6.555, 22.304], [4.58, 2.422, 22.01], [9.829, 6.557, 22.301], [6.33, 10.432, 23.779], [2.831, 10.434, 23.768], [7.824, 0.804, 18.039], [2.827, 2.744, 23.824], [4.967, 8.795, 17.167], [4.567, 5.027, 19.667], [2.823, 6.355, 20.095], [9.83, 2.743, 23.827], [8.348, 3.209, 18.844], [7.641, 4.273, 14.495], [10.319, 1.032, 15.592], [2.765, 9.701, 16.509], [2.897, 3.312, 13.382], [8.082, 4.402, 16.305], [2.836, 1.085, 20.157], [2.77, 7.628, 17.774], [2.038, 1.076, 15.583], [9.84, 2.027, 17.708], [5.404, 5.75, 15.275], [7.837, 7.157, 14.335], [6.465, 7.529, 18.068], [8.54, 8.358, 19.325], [6.194, 2.068, 14.52], [4.21, 3.315, 14.66], [4.64, 0.594, 15.4], [9.981, 6.962, 16.128], [4.534, 0.785, 17.987], [7.633, 0.675, 11.73], [0.166, 6.435, 13.987]]}, "structure_after_r2SCAN": {"cell_angstrom": [10.5, 10.5, 29.0], "elements": "Si Si Si O O O O O Si O O O O O O O O O Si O Si O O O Si O O O O O Si O Si O O Si Si O Si Si Si O O O Si O O O Si O O Si O Si Si O O O O O O O O Si O O O Si Si O Si Si Hf O O Hf Hf O Hf O O O O O O Hf O Hf O Hf Hf O O Hf Hf O O O O Hf O O Hf O O O O Hf Hf Hf O Hf O O O O O Hf O O O O O Hf O Hf Hf O Hf O O O Hf O Hf O O O O O Hf O O O O O O Ga Ga O Eu Eu Eu O O Eu O Eu O O O O Eu O", "tags": "10100011001001011011010010101011010110001111011001101101000110010101100012212221222112122222121212221112112111221111212111212122111122222121112111111111111111111111", "positions_angstrom": [[5.185, 9.361, 10.718], [5.356, 6.507, 5.789], [5.444, 1.757, 9.131], [4.18, 5.397, 5.628], [1.628, 4.806, 5.556], [1.114, 8.47, 7.723], [5.015, 2.932, 10.11], [7.704, 5.772, 17.745], [8.049, 5.33, 6.001], [6.78, 2.412, 8.454], [6.224, 9.378, 11.916], [6.089, 2.103, 5.937], [2.906, 4.525, 7.852], [1.707, 1.778, 13.261], [0.042, 10.028, 5.924], [9.097, 1.468, 10.042], [5.57, 4.91, 12.149], [6.75, 5.894, 5.196], [2.959, 5.592, 9.044], [7.933, 8.343, 16.694], [1.043, 8.726, 6.131], [5.538, 8.19, 9.637], [2.514, 9.02, 5.572], [9.442, 9.755, 8.257], [0.074, 1.738, 9.506], [4.476, 9.098, 7.475], [3.574, 9.047, 11.032], [7.927, 3.803, 6.509], [1.634, 9.767, 12.568], [8.487, 1.21, 6.706], [0.316, 4.67, 10.195], [1.06, 1.001, 10.662], [0.017, 8.71, 8.881], [0.211, 4.953, 11.782], [3.513, 2.834, 5.915], [0.96, 0.708, 12.23], [8.646, 7.95, 15.263], [0.571, 7.324, 5.47], [4.574, 1.642, 6.288], [4.758, 7.742, 8.309], [9.278, 0.298, 14.346], [9.917, 0.608, 12.828], [5.583, 0.367, 10.01], [6.219, 2.133, 12.399], [0.358, 5.767, 5.909], [0.688, 3.222, 9.682], [0.936, 8.85, 10.237], [5.62, 6.753, 7.372], [9.351, 6.058, 8.435], [1.528, 5.661, 9.777], [9.312, 4.968, 9.611], [4.083, 9.208, 5.894], [4.214, 5.356, 10.019], [0.968, 5.938, 12.811], [9.804, 0.37, 7.128], [9.579, 7.446, 9.211], [4.896, 7.964, 5.17], [0.142, 5.61, 7.53], [4.504, 1.344, 7.893], [3.199, 3.733, 11.673], [1.691, 4.818, 13.854], [0.369, 1.413, 7.833], [4.37, 0.25, 5.47], [4.611, 4.175, 11.045], [9.456, 5.36, 5.174], [1.852, 7.158, 12.148], [3.315, 7.041, 8.475], [2.034, 8.65, 11.432], [4.005, 10.238, 16.576], [8.207, 6.273, 7.321], [3.06, 4.377, 6.229], [7.349, 2.369, 6.918], [6.344, 5.783, 13.723], [9.456, 5.227, 23.697], [5.959, 8.034, 23.752], [7.586, 10.253, 19.631], [0.709, 9.185, 23.321], [9.458, 10.477, 23.698], [7.707, 3.935, 23.326], [6.558, 3.184, 16.608], [0.708, 7.716, 21.931], [0.706, 5.191, 21.739], [2.456, 5.228, 23.693], [9.418, 9.198, 14.6], [9.594, 4.064, 16.27], [2.458, 1.352, 22.223], [9.494, 0.67, 19.929], [7.71, 9.184, 23.326], [5.955, 2.785, 23.753], [5.957, 1.348, 22.228], [0.707, 3.936, 23.321], [7.705, 2.464, 21.939], [4.18, 3.539, 17.987], [2.458, 6.602, 22.223], [7.57, 4.996, 19.677], [4.216, 10.441, 21.74], [5.782, 9.172, 19.544], [2.459, 8.038, 23.748], [4.213, 5.192, 21.741], [4.208, 3.935, 23.323], [2.566, 3.961, 19.918], [4.238, 6.16, 17.906], [0.869, 10.313, 19.522], [7.708, 7.714, 21.937], [5.995, 6.352, 20.049], [0.295, 8.751, 18.413], [7.707, 5.188, 21.743], [3.789, 4.709, 16.228], [9.4, 7.379, 18.079], [2.286, 2.601, 18.492], [4.21, 7.716, 21.935], [9.455, 1.349, 22.226], [2.635, 9.191, 19.456], [9.432, 6.078, 19.971], [0.623, 6.092, 17.905], [5.845, 3.876, 19.831], [7.707, 10.439, 21.743], [6.11, 2.432, 18.414], [5.957, 5.226, 23.7], [0.414, 3.386, 18.879], [2.373, 6.08, 16.038], [1.969, 3.333, 16.568], [0.706, 10.441, 21.739], [0.509, 5.418, 15.64], [9.461, 8.037, 23.749], [4.219, 10.304, 19.694], [4.211, 9.185, 23.324], [0.705, 2.464, 21.932], [0.853, 5.152, 19.66], [1.032, 1.033, 17.939], [5.916, 1.162, 20.121], [7.76, 0.729, 14.178], [5.959, 6.599, 22.227], [4.208, 2.466, 21.933], [9.457, 6.6, 22.224], [5.958, 10.475, 23.702], [2.459, 10.478, 23.691], [7.437, 0.855, 17.99], [2.456, 2.788, 23.747], [4.605, 8.843, 17.069], [4.225, 5.096, 19.605], [2.465, 6.424, 20.056], [9.458, 2.787, 23.75], [7.998, 3.258, 18.88], [7.374, 4.334, 14.425], [10.119, 1.092, 15.488], [2.427, 9.819, 16.421], [2.727, 3.381, 13.304], [7.802, 4.514, 16.225], [2.484, 1.192, 20.102], [2.41, 7.746, 17.668], [1.863, 1.282, 15.478], [9.48, 2.089, 17.608], [5.171, 5.778, 15.268], [7.631, 7.196, 14.283], [6.148, 7.599, 17.966], [8.167, 8.43, 19.221], [5.992, 2.095, 14.451], [3.901, 3.301, 14.719], [4.39, 0.614, 15.31], [9.759, 6.997, 16.081], [4.173, 0.847, 17.9], [7.56, 0.729, 11.641], [-0.041, 6.431, 13.954]]}, "run_times": ["melt and quench of 2 cells with the learned potential PET-MAD, 64 runs (164 atoms): 2,820 to 4,438 s each on 4 vCPUs (AMD EPYC, Intel Xeon).", "r²SCAN relaxation in VASP, 128 runs (164 atoms): 998 to 4,667 s each on 16 vCPUs (AMD EPYC, Intel Xeon).", "HSE06 single point in VASP, 4 runs (164 atoms): 1,735 to 1,908 s each on 16 vCPUs (AMD EPYC, Intel Xeon)."]}